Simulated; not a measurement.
{"formula": "C8H12N6NiO2S2", "space_group": "P2_1/c", "property": "electric field gradients and quadrupole couplings", "method": {"name": "r²SCAN+rVV10", "program": "our DFT code", "known_error": "In our tests on 74 crystals, none a known magnet or with a U, 83 quadrupole couplings lay typically 10% from the measured ones, but small ones can be far off, and in four salts with nearly degenerate d orbitals Fe's Mössbauer splittings were mostly 1.6 to 3 times too large."}, "notes": ["The gradients are for atoms at rest. Vzz is the tensor's principal value of largest size. A coupling is the size of eQVzz/h, for the isotope's tabulated quadrupole moment Q (Stone, IAEA, INDC(NDS)-0833, 2021). A site's number counts its element's sites in the structure's order.", "The gradient at Ni is less sure than the known error says. In our repeats of gradients over 0.3 × 10²¹ V/m² that passed our other checks, our DFT code's and VASP's sizes differed by over a quarter at 17 of 48 sites of Ni and 12 of 44 of Ir, against 4% of all others.", "The gradients are those of the magnetic state, whose order, uneven filling of the orbitals or slight distortion can give a site a gradient or an asymmetry that the structure's symmetry forbids. Where it makes a site's atoms differ, the largest is given. An NQR line leaves out the hyperfine field of that order, which would split it.", "Our tests had no ²H, and no ¹⁴N in a molecule. Where water or a CH₃, NH₃ or NH₄ group turns, a measured coupling is an average, and can be far smaller.", "The remaining notes are on the crystal's structure and ground state.", "Without a U, the gap in r²SCAN+rVV10 of a compound with moments on an open d shell can be several times too narrow.", "r²SCAN+rVV10 can choose the wrong magnetic order, or give one to a crystal that really has none."], "caution": "Some of these results are doubtful; see the notes after them.", "values": {"sites": {"Ni": {"Vzz_1e21_V_per_m2": 2.27, "asymmetry": 0.13, "isotope": "61Ni", "quadrupole_coupling_size_MHz": 8.88, "highest_NQR_line_MHz": 4.45}, "C1": {"Vzz_1e21_V_per_m2": -2.64, "asymmetry": 0.09}, "C2": {"Vzz_1e21_V_per_m2": -2.55, "asymmetry": 0.18}, "C3": {"Vzz_1e21_V_per_m2": 2.32, "asymmetry": 0.27}, "C4": {"Vzz_1e21_V_per_m2": 2.12, "asymmetry": 0.1}, "O": {"Vzz_1e21_V_per_m2": 16.8, "asymmetry": 0.27, "isotope": "17O", "quadrupole_coupling_size_MHz": 10.4, "highest_NQR_line_MHz": 3.07}, "N1": {"Vzz_1e21_V_per_m2": 2.5, "asymmetry": 0.98, "isotope": "14N", "quadrupole_coupling_size_MHz": 1.24, "highest_NQR_line_MHz": 1.23}, "N2": {"Vzz_1e21_V_per_m2": -2.71, "asymmetry": 0.92, "Vzz_axis": "towards a neighbouring C", "isotope": "14N", "quadrupole_coupling_size_MHz": 1.34, "highest_NQR_line_MHz": 1.31}, "N3": {"Vzz_1e21_V_per_m2": 7.95, "asymmetry": 0.4, "Vzz_axis": "at 29° to its shortest bond (to C)", "isotope": "14N", "quadrupole_coupling_size_MHz": 3.93, "highest_NQR_line_MHz": 3.34}, "H1": {"Vzz_1e21_V_per_m2": 2.75, "asymmetry": 0.04, "isotope": "2H", "quadrupole_coupling_size_MHz": 0.19, "highest_NQR_line_MHz": 0.145}, "H2": {"Vzz_1e21_V_per_m2": 2.82, "asymmetry": 0.03, "isotope": "2H", "quadrupole_coupling_size_MHz": 0.195, "highest_NQR_line_MHz": 0.148}, "H3": {"Vzz_1e21_V_per_m2": 2.78, "asymmetry": 0.04, "isotope": "2H", "quadrupole_coupling_size_MHz": 0.192, "highest_NQR_line_MHz": 0.146}, "H4": {"Vzz_1e21_V_per_m2": 2.58, "asymmetry": 0.03, "isotope": "2H", "quadrupole_coupling_size_MHz": 0.178, "highest_NQR_line_MHz": 0.135}, "H5": {"Vzz_1e21_V_per_m2": 2.76, "asymmetry": 0.02, "isotope": "2H", "quadrupole_coupling_size_MHz": 0.19, "highest_NQR_line_MHz": 0.144}, "H6": {"Vzz_1e21_V_per_m2": 2.77, "asymmetry": 0.03, "isotope": "2H", "quadrupole_coupling_size_MHz": 0.191, "highest_NQR_line_MHz": 0.145}, "S": {"Vzz_1e21_V_per_m2": -20.3, "asymmetry": 0.36, "isotope": "33S", "quadrupole_coupling_size_MHz": 34.1, "highest_NQR_line_MHz": 17.4}}}, "structure": {"cell": {"a": 7.964, "b": 9.779, "c": 11.494, "beta": 128.73}, "sites": [["Ni", "2a", 0, 0, 0], ["C", "4e", 0.0851, 0.2026, 0.4499], ["C", "4e", 0.136, 0.0644, 0.3176], ["C", "4e", 0.2979, 0.1036, 0.7875], ["C", "4e", 0.372, 0.7347, 0.0018], ["O", "4e", 0.3081, 0.5185, 0.5633], ["N", "4e", 0.0197, 0.2028, 0.9724], ["N", "4e", 0.125, 0.0318, 0.2154], ["N", "4e", 0.1626, 0.092, 0.4383], ["H", "4e", 0.1979, 0.195, 0.7373], ["H", "4e", 0.201, 0.7127, 0.9363], ["H", "4e", 0.239, 0.0261, 0.7018], ["H", "4e", 0.3043, 0.065, 0.8794], ["H", "4e", 0.4085, 0.7193, 0.4335], ["H", "4e", 0.4644, 0.6413, 0.0557], ["S", "4e", 0.4373, 0.6478, 0.6449]], "relaxed_in": "r²SCAN+rVV10", "starting_structure": "a calculated one from the Materials Cloud three-dimensional crystals database, as copied in the data set Massive Atomic Diversity"}, "ground_state": {"method": "r²SCAN+rVV10", "program": "our DFT code", "energy_above_hull_meV_per_atom": 319, "magnetic_order": "antiferromagnetic"}, "notes_on_the_results": {"notes": ["By Löwdin's projections, N1's p orbital along the axis of Vzz holds 1.22 electrons, and the two across it 1.37 each on average; N2's p orbital along the axis of Vzz holds 1.44 electrons, and the two across it 1.25 each on average; N3's p orbital along the axis of Vzz holds 1.12 electrons, and the two across it 1.49 each on average. These counts move charge from anions to cations, so they compare only between sites with like neighbours, and to about 0.03 electron. In our tests such counts followed large changes of a gradient, but not always those of about 10%.", "Where the asymmetry is near 1, Vzz's sign and axis say little.", "The remaining notes are on the crystal's structure and ground state.", "The spins lie 7.5 Å or more apart and hardly couple, so they would be paramagnetic at all but the lowest temperatures."]}, "run_times": {"this_property": ["Our DFT code, r²SCAN+rVV10 single point with electric field gradients (62 atoms, 60 k-points, spin-polarised): 94 s on 16 vCPUs (AMD EPYC).", "Our DFT code, r²SCAN+rVV10 single point (62 atoms, 60 k-points, spin-polarised): 2.3 min on 16 vCPUs (AMD EPYC).", "Together these used 61 vCPU-minutes."]}}